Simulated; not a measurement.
{"formula": "La2RhTe", "space_group": "P2_1/m", "property": "optical response and colour of a metal", "method": {"name": "r²SCAN+rVV10", "program": "dft", "known_error": "In our tests on 21 metals, its reflectance near 633 nm missed the measured one by 4 percentage points in the median, but by 19 to 28 in copper, TiN and AuAl₂, and in an earlier test by 38 in VN."}, "notes": ["The spectrum is that of independent particles, without local fields or spin–orbit coupling. The free electrons' damping isn't calculated, but taken as 0.1 eV. The transitions between bands are smeared by 0.1 eV, and their lifetimes, which would smooth peaks and dips, are left out.", "A reflectance is a flat surface's at normal incidence, and the colour is that of its mirror reflection in daylight. They and ε are means over polarisations. The film is free-standing and has that mean ε, and the sunlight is AM1.5G. The sphere is far smaller than the wavelength, and a value for a range is a mean over photon energy.", "r²SCAN+rVV10 misplaces the f levels of La, so the transitions from or to them are unreliable.", "The lowest plasmon is taken as the first energy at which ε₁ rises through zero with an ε₂ under 2, or under 5 if that zero is sharp. The strongest peak of energy loss can lie far higher. Over 8 eV ε₁ often grazes zero, so the plasmon can be many eV wide, and another zero could have counted. Its energy hasn't been tested against measurement."], "values": {"unscreened_plasma_energy_of_free_electrons_eV": 3.03, "least_unscreened_plasma_energy_over_polarisations_eV": 2.53, "polarisation_of_plasmon_and_onset": "in the direction in which the crystal conducts best", "lowest_plasmon_eV": 10.05, "interband_onset_eV": null, "reflectance_percent": {"450 nm": 41, "550 nm": 37, "633 nm": 38, "650 nm": 38}, "permittivity_at_633_nm": {"ε1": 8.2, "ε2": 11}, "interband_ε2": {"0.5 eV": 14, "0.75 eV": 12, "1 eV": 6.3, "1.25 eV": 7.1, "1.5 eV": 8.8, "2 eV": 11, "3 eV": 14, "5 eV": 10}, "colour_CIELAB": {"L*": 68, "a*": 1, "b*": -3, "C*": 4}, "sunlight_absorbed_by_an_opaque_piece_percent": 59, "daylight_through_a_10_nm_film_percent": 37, "width_of_hyperbolic_range_eV": 0.07, "absorption_of_a_small_sphere_in_water_um2_per_um3": {"400 to 700 nm": 11, "700 to 1350 nm": 6.4}, "mean_interband_ε2_from_800_to_2500_nm": 9.5}, "structure": {"cell": {"a": 6.271, "b": 4.296, "c": 8.747, "beta": 96.48}, "sites": [["La", "2e", 0.21, 0.25, 0.1249], ["La", "2e", 0.2849, 0.25, 0.7046], ["Rh", "2e", 0.6893, 0.25, 0.0729], ["Te", "2e", 0.7662, 0.25, 0.5889]], "relaxed_in": "r²SCAN+rVV10", "starting_structure": "a calculated one from the Alexandria database"}, "ground_state": {"method": "r²SCAN+rVV10", "program": "dft", "energy_above_hull_meV_per_atom": 61, "magnetic_order": "none"}, "notes_on_the_results": {"notes": ["The free electrons' plasma energy is 3.03 eV (3.8 at 15° from a, 2.6 at 21° from c and 2.5 along b). The plasmon is given for light polarised in the direction in which the crystal conducts best. That polarisation's ε₁ first rises through zero at 1.24 eV, but with an ε₂ of 6.9 that is too damped to count as a plasmon. The lowest zero that is sharp, or has little loss, is the plasmon at 10.05 eV.", "Up to 8 eV, the mean ε₂ of the transitions between bands has local peaks of 17 at 0.6 eV, 12 at 1.8 eV and 14 at 3.1 eV. For light polarised in the direction in which the crystal conducts best, the ε₂ of the transitions between bands is already over 1 at 0.3 eV, the lowest energy that is looked at, so no onset is given. A clear window, in which it stays under 1 just above the plasmon, is looked for only where the plasmon lies under 5 eV.", "At 633 nm, by axis, ε is 6.3 + 6.9i along a, 7.9 + 17i along b and 10 + 11i perpendicular to the ab plane. Depending on the polarisation, the reflectance runs from 29 to 46%, a contrast of 17 points.", "Between 0.5 and 5 eV, a small sphere of it in water absorbs with its most prominent peak at 1.20 eV, where its cross-section for each volume is 7.2 μm² per μm³ and ε is −1.0 + 7.3i for the polarisation that absorbs most. By 5 eV that cross-section has risen further, to 49. The sphere's plasmon needs ε₁ near −3.5 and a small ε₂.", "From 0.87 eV to 0.94 eV the crystal is hyperbolic: ε₁ is negative for one polarisation and positive for another, and in both larger in size than ε₂. The loss matters least at 0.89 eV, where ε is −12 + 10i at 15° from a and 9.0 + 7.3i along b. Its lower end is set by the positive ε₁, and just beyond it ε is 7.9 + 7.9i along b. Its upper end is set by the negative ε₁, and just beyond it ε is −8.5 + 8.8i at 14° from a."]}, "run_times": {"this_property": ["r²SCAN+rVV10 single point with independent-particle optics (8 atoms, 252 k-points, 179 bands, k·p interpolation between the k-points): 52 s on 16 vCPUs (AMD EPYC)."]}}